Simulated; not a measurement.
{"formula": "K3GdF6", "space_group": "P2_1/c", "property": "the optical frequencies, with the atoms that move in each", "method": {"name": "lattice dynamics at Γ, starting from the crystal as relaxed in PBE0", "program": "our DFT code", "as_run": ["Our DFT code calculated the vibrations at Γ by perturbation theory in PBE0, for the relaxed crystal, in its magnetic order. The force constants come from a coarser k-mesh than usual, on which soft polar vibrations come out too soft."], "in_general": "The harmonic frequencies at the zone centre of the primitive cell are calculated in the ground state's own method and magnetic order, for a metal or an insulator. They leave out the longitudinal shift, anharmonicity and the rest of the zone, so they can't show that a crystal is stable. Against 15 or more crystals' measurements, r²SCAN's and HSE06's highest frequency was typically 2 or 3% off, more if soft. Our DFT code gives the force constants, or VASP the forces on displaced atoms, from which our own scripts take them. The scripts impose the crystal's symmetry and the acoustic sum rule, and find the modes."}, "notes": ["Our DFT code calculated the vibrations at Γ by perturbation theory in PBE0, for the relaxed crystal, in its magnetic order. The force constants come from a coarser k-mesh than usual, on which soft polar vibrations come out too soft."], "caution": "Some of these results are doubtful; see the notes after them.", "values": {"lowest_optical_vibration_at_Γ_in_cm⁻¹": null, "highest_vibration_at_Γ_without_the_longitudinal_shift_in_cm⁻¹": null}, "structure": {"cell": {"a": 6.392, "b": 6.643, "c": 11.062, "beta": 124.09}, "sites": [["K", "2a", 0, 0, 0], ["K", "4e", 0.2236, 0.051, 0.7413], ["Gd", "2d", 0.5, 0, 0.5], ["F", "4e", 0.1671, 0.1779, 0.4498], ["F", "4e", 0.2491, 0.7302, 0.4207], ["F", "4e", 0.3971, 0.0685, 0.2759]], "relaxed_in": "PBE0", "starting_structure": "a calculated one from the Materials Project"}, "notes_on_the_results": {"notes": ["This tool's values are printed only as calculated, and are too unsure to count as results. It has a soft vibration that may be polar, which may need a finer k-mesh than is used for a cell of this size.", "Optical vibrations at Γ in cm⁻¹, each with the element that has the largest share of its kinetic energy: 17 (58% F), 27 (49% F), 34 (62% F), 52 (82% F), 65 (56% Gd), 65 (80% F), 68 (45% Gd), 73 (72% K), 87 (70% F), 89 (60% K), 93 (82% K), 94 (64% F), 96 (53% K), 98 (91% K), 101 (72% F), 103 (69% K), 107 (76% K), 114 (47% F), 120 (85% K), 126 (78% F), 129 (48% K), 133 (60% K), 138 (67% K), 139 (70% K), 141 (52% F), 143 (62% K), 146 (54% K), 149 (56% F), 151 (50% F), 155 (42% F), 155 (44% F), 159 (68% K), 173 (74% F), 173 (81% F), 182 (59% F), 184 (92% F), 194 (54% F), 200 (99% F), 204 (54% F), 209 (72% F), 209 (86% F), 209 (100% F), 213 (96% F), 224 (79% F), 233 (99% F), 333 (86% F), 337 (84% F), 339 (84% F), 347 (100% F), 354 (83% F), 357 (100% F), 358 (100% F), 360 (84% F), 370 (81% F), 382 (99% F), 450 (100% F), 453 (100% F). In a polar crystal these are the transverse frequencies.", "The lowest frequency is too near zero to tell whether the crystal would distort, since for such a vibration a real one under 20 cm⁻¹ can't be told from an imaginary one.", "Each element's frequency in cm⁻¹, if one of its atoms moved in every primitive cell, all in step, with the other atoms held, as a root mean square over sites and directions: K 127, Gd 169 and F 243. The root mean square of all the frequencies at Γ, with the three acoustic ones as zero, is 208 cm⁻¹."]}, "run_times": {"this_calculation": ["Our DFT code, PBE0 DFPT Γ-point phonons with their ground state (20 atoms, 12 k-points, spin-polarised): 33 min on 32 vCPUs (AMD EPYC)."]}}